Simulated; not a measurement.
{"formula": "Ba2CoF6", "space_group": "I4/mmm", "property": "phonon spectrum", "method": {"name": "harmonic phonons by finite displacements in r²SCAN+U", "program": "Our DFT code for the forces and phonopy 4.13 for the interpolation, with our own scripts for the force constants and sums", "known_error": "In our tests of r²SCAN, 11 of 136 crystals with a measured structure had an imaginary mode, and in 7 crystals whose lowest mode was at 20i to 73i cm⁻¹, VASP's lay within 9 cm⁻¹ of it."}, "notes": ["The force constants are from frozen waves at 6 distinct wavevectors, on a superlattice that is at least 8 Å across.", "Its magnetic state has less symmetry than its space group, as has any distortion that comes with it, which can split modes, and where it makes two kinds of one named point, the softer is listed.", "The LO–TO splitting is from Born charges and ε∞ found by perturbation theory in our DFT code with PBEsol+U, on the crystal as relaxed in PBEsol+U, with a U of 3.32 eV on Co, so the longitudinal modes and the highest frequency are less sure than the rest.", "The optical frequencies at Γ are without the shift of the longitudinal modes.", "The zone's boundary is listed only where a wave doubles the cell.", "The dispersion's lines are in the reciprocal axes of the conventional cell, and run from Γ up to the wave that doubles the primitive cell. A point with * is interpolated, which is least sure for the lowest branches, and can make a real mode imaginary. At ζ = 0 the longitudinal modes have their shift for that direction. On a superlattice under 10 Å across, a low mode with * can be off by half or more, as one was in our test of HfVGe. The moments make some equivalent directions unlike. Each line is only one of those, and its indices don't say which.", "A negative frequency is an imaginary one.", "Wavevectors q are in the reciprocal axes of the conventional cell.", "The remaining notes are on the crystal's structure and ground state.", "In our tests on five chlorides and bromides, the gap in r²SCAN with a U was up to 1.5 eV too narrow. We have tested no fluoride, whose gap may be several eV too narrow.", "r²SCAN+U can choose the wrong magnetic order, or give one to a crystal that really has none."], "caution": "Some of these results are doubtful; see the notes after them.", "values": {"has_imaginary_modes": true, "most_imaginary_frequency_cm-1": -83, "most_imaginary_at": "q = (1/2, 1/2, 0)", "highest_frequency_cm-1": 511, "optical_frequencies_at_gamma_cm-1": [70, 71, 77, 77, 78, 135, 136, 145, 154, 154, 162, 189, 203, 224, 229, 231, 235, 286, 287, 318, 419, 423, 426, 479], "highest_longitudinal_frequency_at_gamma_cm-1": 509, "frequencies_at_zone_boundary_cm-1": {"q = (1/2, 1/2, 0)": [-83, -52, 22, 80, 80, 80, 88, 129, 130, 154, 163, 177, 201, 201, 208, 210, 223, 249, 252, 262, 279, 304, 318, 321, 366, 465, 507], "q = (1/2, 0, 1/2)": [-29, 60, 62, 67, 81, 94, 106, 126, 133, 144, 147, 159, 167, 193, 205, 210, 248, 253, 257, 258, 266, 308, 331, 356, 421, 466, 475], "q = (0, 0, 1)": [38, 40, 59, 59, 70, 78, 80, 84, 132, 134, 152, 152, 160, 160, 195, 214, 222, 222, 236, 256, 286, 288, 380, 419, 424, 426, 511]}, "dispersion_cm-1": {"(ζ, 0, 0)": {"ζ = 0": [0, 0, 0, 71, 77, 77, 78, 91, 136, 143, 145, 154, 154, 163, 195, 221, 229, 231, 235, 286, 287, 301, 318, 422, 423, 466, 479], "ζ = 1/2*": [-28, 61, 62, 72, 77, 94, 105, 126, 134, 141, 148, 160, 166, 193, 203, 214, 245, 256, 257, 258, 265, 310, 329, 357, 421, 467, 475], "ζ = 1": [38, 40, 59, 59, 70, 78, 80, 84, 132, 134, 152, 152, 160, 160, 195, 214, 222, 222, 236, 256, 286, 288, 380, 419, 424, 426, 511]}, "(ζ, ζ, 0)": {"ζ = 0": [0, 0, 0, 70, 76, 77, 78, 87, 136, 145, 148, 154, 154, 162, 203, 218, 229, 231, 235, 286, 287, 301, 318, 423, 426, 461, 480], "ζ = 1/4*": [44, 64, 67, 72, 84, 91, 100, 106, 121, 140, 148, 157, 179, 195, 208, 226, 233, 243, 251, 261, 278, 301, 317, 386, 386, 464, 496], "ζ = 1/2": [-83, -46, -14, 79, 80, 84, 88, 124, 130, 162, 163, 172, 201, 201, 207, 214, 220, 249, 253, 262, 279, 304, 317, 321, 366, 465, 507]}, "(0, 0, ζ)": {"ζ = 0": [0, 0, 0, 70, 72, 77, 78, 128, 135, 136, 145, 154, 154, 162, 189, 203, 224, 229, 235, 255, 286, 287, 378, 419, 423, 426, 509], "ζ = 1/2*": [24, 25, 39, 66, 67, 78, 79, 109, 134, 135, 153, 153, 155, 161, 192, 207, 223, 226, 235, 256, 286, 287, 379, 419, 424, 426, 510], "ζ = 1": [38, 40, 59, 59, 70, 78, 80, 84, 132, 134, 152, 152, 160, 160, 195, 214, 222, 222, 236, 256, 286, 288, 380, 419, 424, 426, 511]}}, "density_of_states": {"bin_width_cm-1": 40, "percent_of_modes": [2, 13, 11, 14, 9, 13, 12, 6, 4, 4, 2, 4, 3], "percent_imaginary": 2.3}, "mean_frequency_cm-1": null, "zero_point_energy_meV_per_atom": null, "vibrational_entropy_J_per_K_mol_atoms": null, "isochoric_heat_capacity_J_per_K_mol_atoms": null}, "structure": {"cell": {"a": 4.117, "c": 16.07}, "sites": [["Ba", "4e", 0, 0, 0.3491], ["Co", "2a", 0, 0, 0], ["F", "4c", 0, 0.5, 0], ["F", "4d", 0, 0.5, 0.25], ["F", "4e", 0, 0, 0.1221]], "relaxed_in": "r²SCAN+U (U = 2.3 eV on Co)", "starting_structure": "a calculated one from the Materials Project"}, "ground_state": {"method": "r²SCAN+U", "program": "our DFT code", "energy_above_hull_meV_per_atom": 7, "magnetic_order": "antiferromagnetic"}, "notes_on_the_results": {"notes": ["There are imaginary modes at 4 of the 6 wavevectors that were calculated. The lowest calculated mode is 83i cm⁻¹ at q = (1/2, 1/2, 0). It has 100% of its kinetic energy on F, and moves the atoms mostly perpendicular to c. F moves furthest. So the crystal would distort at 0 K, unless zero-point motion prevents it. Heat can make such a structure stable, which harmonic phonons can't show.", "The sums over the modes don't count as values, since they need every mode to be real. With every imaginary mode, which is 2.3% of all, taken as a real one of the same size, the sums over the zone give a mean frequency of 206 cm⁻¹, a zero-point energy of 38.3 meV per atom, and at 298 K an entropy of 31.8 and a heat capacity of 22.5 J/(K·mol of atoms).", "The forces are those of its calculated antiferromagnetic order at 0 K.", "Its d or f orbitals are ordered, and how its modes split depends on which of their states the search found.", "The remaining notes are on the crystal's structure and ground state.", "Another structure of this formula, one built by analogy with a form of Ba₂CuF₆, in space group Cmce, lies 5 meV per atom below the crystal."]}, "run_times": {"this_property": ["Our DFT code, r²SCAN+U single point (18 atoms, 36 k-points, spin-polarised): 27 s on 4 vCPUs (AMD EPYC).", "Our DFT code, r²SCAN+U single point, 79 runs (spin-polarised): from 11 s (18 atoms, 36 k-points) to 43 s (36 atoms, 18 k-points) on 16 vCPUs (AMD EPYC), summing to 33 min.", "Our DFT code, PBEsol+U single point, 4 runs (18 atoms, spin-polarised): from 8 s (24 k-points, light settings) to 20 s (36 k-points) on 4 vCPUs (AMD EPYC), summing to 56 s.", "Our DFT code, PBEsol+U search for the lowest filling of the orbitals, 2 runs (18 atoms, 12 k-points, spin-polarised, light settings): 5 to 63 s each on 4 vCPUs (AMD EPYC).", "Our DFT code, PBEsol+U relaxation, 2 runs (18 atoms, spin-polarised): 13 s (36 k-points, 7 steps) and 16 s (160 k-points, 2 steps) on 16 vCPUs (AMD EPYC).", "Our DFT code, PBEsol+U single point with band energies, 2 runs (18 atoms, 160 k-points, spin-polarised): 14 s (bands at 16 k-points) and 19 s (bands at 67 k-points) on 16 vCPUs (AMD EPYC).", "Our DFT code, PBEsol+U DFPT permittivity and Born charges with their ground state (18 atoms, 36 k-points, spin-polarised): 86 s on 16 vCPUs (AMD EPYC).", "phonopy, phonon spectrum and thermal properties from given force constants (9 atoms): 3 s on 4 vCPUs (Intel Xeon).", "phonopy, phonon density of states from given force constants (9 atoms): 2 s on 4 vCPUs (Intel Xeon).", "phonopy, phonon dispersion from given force constants (9 atoms): 2 s on 4 vCPUs (Intel Xeon).", "Together these used 9.6 vCPU-hours."]}}